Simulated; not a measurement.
{"subject": "Diffusion of one Cu adatom on one layer of pseudomorphic Ag on Pt(111)", "series": ["Adatoms on one layer of pseudomorphic Ag on Pt(111), in which the adatom changes", "Cu adatoms on Pt(111), with a pseudomorphic cap beneath them, in which the cap changes"], "substrate": "The cell has Ag₁₆Pt₄₈ and one adatom, in 11.08 × 11.08 Å at 60°, and is 22.3 Å high. It was cut from the fcc crystal (a = 3.918 Å in PBEsol), with close-packed rows along x, and its lowest 32 atoms are held. The added element's arrangement is a chosen model, begun on the sites that continue the metal's own stacking, and wasn't compared with others, such as mixed, clustered or misfitted ones. The clean slab was relaxed in each semilocal method, also from one random shake, which found nothing lower by over 0.02 eV. No other reconstruction was tried, whatever the real face does.", "method": {"PBEsol": "Plane-wave PAW in the DFT code, with a cutoff of 420 eV (the middle of a smooth one), 3 × 3 k-points centred on Γ, Gaussian smearing of 0.15 eV extrapolated to zero, and a dipole correction. Sites and saddles were run without spin, unless a test of each found a lower magnetic state. Each site and saddle is converged to 0.03 eV/Å on DFT's own forces, and each saddle's DFT curvature along its path is negative or nearly zero, unless a doubt says otherwise. Forces had an SCF tolerance of 1e-6 eV an atom, which is looser than the default. Each energy had the default, and the program's search for lower electronic states. In a magnetic slab that search keeps the order of the slab's moments.", "r²SCAN+rVV10": "Converged in the same way at its own lattice constant (+0.2%), with a cutoff of 570 eV. Its points began at PBEsol's, and it had no search of its own for other sites or paths.", "RPBE": "Converged in the same way at its own lattice constant (+1.9%), with a cutoff of 420 eV. Its points began at PBEsol's, and it had no search of its own for other sites or paths.", "search": "The learned potential PET-MAD-S v1.6.0, corrected to this case's 9 PBEsol points, proposed the structures. From 6 unlike places it found 2 sites and traced 1 path between sites, and 4 exchanges with one surface atom, of which DFT followed the lowest if it came within about 0.6 eV of the hops. Every energy here is DFT's, but which sites a saddle joins, and the stability of each point in other directions, rest on that corrected potential. An exchange that DFT didn't follow can still end far below the adatom's lowest site.", "left_out": "The energies have no zero-point or thermal part, and no spin–orbit coupling. The cell is neutral, and the surface has no defects but those named."}, "known_errors": ["No measurement on a strained, capped, alloyed or partly covered metal was compared. Against 87 measured barriers on flat faces, mostly of metals, r²SCAN+rVV10's median error is 26% (0.08 eV), more often too high than too low, which misses our mark of 20%. Between cases that share an adatom or a substrate and differ by over 0.1 eV, it has the right order in 169 of 186 pairs, with a mean error of 47% of the mean difference. The measurements have errors too, and those of different laboratories sometimes differ severalfold. On the 67 that all three have, the median errors are 25% in r²SCAN+rVV10, 26% in PBEsol and 19% in RPBE.", "Against 26 measured adsorption energies of metal atoms, nearly all on metals, r²SCAN+rVV10's median error is 26% (0.53 eV; always guessing the measured median gives 15%), and it binds too strongly in 21. That misses our mark of 10%.", "A harder search from other starts, begun on another potential, was made for 24 random cases of this sort. It changed none of 31 barriers by over 0.03 eV, and 2 more had a value in only one of the searches. Rearranged structures are only met by chance, and it met one over 0.1 eV below the usual search's lowest in 1 of those cases. In one its lowest site was 1.6 eV (20%) higher.", "In 15 random cases on flat metals, two more layers with a finer k-mesh and more vacuum changed barriers by a mean of 0.01 eV (2% of their mean size) and at most 0.03 eV, and adsorption energies by a mean of 0.04 eV (1% or less of their mean size) and at most 0.14 eV. In 1 case the larger cell gave no barrier. In one more the two cells' lowest sites were unlike structures, 2.8 eV apart.", "In 11 random cases on flat metals, a wider cell changed barriers by a mean of 0.01 eV (3% of their mean size) and at most 0.07 eV, and adsorption energies by a mean of 0.04 eV (1% of their mean size) and at most 0.11 eV. In one more the two cells' lowest sites were unlike structures, 1.1 eV apart."], "meanings": "An adsorption energy is from the clean slab and the free atom, and is negative where the atom binds. A barrier for hopping is the highest saddle on the lowest route that was found from the adatom's lowest site to a copy of it, less that site's energy. A structure counts as rearranged, and not as a site, if an atom of the slab has left its place, or if the adatom lies over 2 Å below where it would touch the slab from above (by covalent radii).", "doubts": ["Some of these results are doubtful; see the notes after them."], "energies_eV": {"barrier for hopping, in the easiest direction": {"PBEsol": 0.087, "r²SCAN+rVV10": 0.08, "RPBE": 0.059}, "adsorption energy": {"PBEsol": -2.901, "r²SCAN+rVV10": -2.92, "RPBE": -2.072}}, "agreement_between_methods": ["The barrier for hopping spans 0.028 eV among these 3 methods, or 37% of their mean size.", "The adsorption energy spans 0.848 eV among these 3 methods, or 32% of their mean size.", "They agree on the sign of each energy that more than one of them gives."], "rates_per_second": {"about": "At 25, 100, 250 and 400 °C, for crossing one copy of that saddle from the site that its barrier counts from, by transition-state theory with no tunnelling or recrossing. Every method takes PBEsol's prefactors, which treat the adatom alone, on a held slab, as a quantum harmonic oscillator. The prefactors haven't been checked against measurements, and an error of 0.1 eV in a barrier changes a rate 49-fold at 25 °C and 5.6-fold at 400 °C.", "hopping, in the easiest direction": {"prefactor": "2.0e12, 2.0e12, 2.0e12, 2.0e12 (from vibrations of 2.7, 2.7 and 5.4 THz at the site, and 3.5 and 5.4 THz across the saddle)", "note": "The barrier is under 3 kT from 25 °C in RPBE, and from 100 °C in PBEsol and r²SCAN+rVV10. The motion is then no longer by separate hops, and the rate is only a scale.", "PBEsol": "6.9e10, 1.4e11, 3.0e11, 4.6e11", "r²SCAN+rVV10": "9.1e10, 1.7e11, 3.5e11, 5.1e11", "RPBE": "2.1e11, 3.3e11, 5.5e11, 7.4e11", "fastest_over_slowest": "3, 2.4, 1.9, 1.6"}}, "routes_in_PBEsol": {"barrier for hopping, in the easiest direction": "Routes of this height span the whole plane. On the corrected potential one of them has 2 moves, of 1.6 and 1.6 Å, and advances by (2.8, 0.0) Å."}, "sites_and_saddles_in_PBEsol": {"lowest site": {"place": "an fcc hollow (above no atom of the second layer)", "nearest_neighbours_A": "3 Ag at 2.51", "height_over_the_clean_slab's_outermost_atom_A": 1.9, "most_displaced_atom_of_the_slab": "Ag, by 0.03 Å", "adatom's_Bader_charge_e": 0.11, "adatom's_Hirshfeld_moment_muB": 0.0, "change_in_the_work_function_eV": -0.24, "atoms_around_the_adatom_A": "Cu 0.00 0.00 0.00; Ag -1.41 -0.81 -1.91; Ag 1.41 -0.81 -1.91; Ag 0.00 1.62 -1.91; Ag -2.77 1.60 -1.88; Ag 2.77 1.60 -1.88; Ag 0.00 -3.20 -1.88"}, "saddle of the hop": {"energy_over_the_lowest_site_eV": 0.087, "place": "a bridge", "nearest_neighbours_A": "2 Ag at 2.45, 1 Ag at 2.94", "height_over_the_clean_slab's_outermost_atom_A": 1.9, "most_displaced_atom_of_the_slab": "Ag, by 0.12 Å", "adatom's_Bader_charge_e": 0.11, "adatom's_Hirshfeld_moment_muB": 0.0, "change_in_the_work_function_eV": -0.24, "adatom's_rough_share_of_the_motion_along_the_path": 0.96, "atoms_around_the_adatom_A": "Cu 0.00 0.00 0.00; Ag 0.70 -1.26 -1.98; Ag -0.74 1.24 -1.98; Ag 2.01 1.16 -1.80; Ag -2.05 -1.18 -1.80; Ag 3.46 -1.22 -1.89; Ag 0.67 3.60 -1.89; Ag -3.50 1.19 -1.90; Ag -0.72 -3.62 -1.90"}, "other site 1": {"energy_over_the_lowest_site_eV": 0.015, "place": "an hcp hollow (above an atom of the second layer)", "nearest_neighbours_A": "3 Ag at 2.51", "height_over_the_clean_slab's_outermost_atom_A": 1.91, "most_displaced_atom_of_the_slab": "Pt, by 0.03 Å", "adatom's_Bader_charge_e": 0.11, "adatom's_Hirshfeld_moment_muB": 0.0, "change_in_the_work_function_eV": -0.24, "atoms_around_the_adatom_A": "Cu 0.00 0.00 0.00; Ag -1.40 0.81 -1.92; Ag 1.40 0.81 -1.92; Ag 0.00 -1.62 -1.92; Ag -2.77 -1.60 -1.88; Ag 0.00 3.20 -1.88; Ag 2.77 -1.60 -1.88"}}, "clean_surface": {"work_function_eV": {"PBEsol": 4.84, "r²SCAN+rVV10": 4.78, "RPBE": 4.47}, "top_layer's_d_band_centre_from_the_Fermi_level_eV": {"PBEsol": {"Ag": -3.89}}, "largest_Hirshfeld_moment_of_an_atom_muB": {"PBEsol": 0.0, "r²SCAN+rVV10": 0.28, "RPBE": 0.0}}, "free_atom": {"moment_muB": {"PBEsol": 1.0, "r²SCAN+rVV10": 1.0, "RPBE": 1.0}}, "notes_on_the_results": {"doubts": ["The clean slab is magnetic in r²SCAN+rVV10 (up to 0.28 μB on an atom), but not in PBEsol and RPBE. That magnetism may be an error of the functional, which its values then carry."]}, "run_times": ["r²SCAN+rVV10 relaxation of a bulk metal in the DFT code (1 atoms): 10 s on 8 vCPUs (AMD EPYC).", "r²SCAN+rVV10 relaxation of a clean slab (64 atoms): 1,528 s on 16 vCPUs (AMD EPYC).", "PBEsol relaxation of a bulk metal in the DFT code (1 atoms): 7 s on 8 vCPUs (AMD EPYC).", "PBEsol relaxation of a clean slab, 2 runs (64 atoms): 36 to 201 s each on 16 vCPUs (AMD EPYC).", "search for sites and paths on the learned potential PET-MAD-S v1.6.0 (65 atoms): 141 s on 8 vCPUs (Intel Xeon).", "PBEsol single points that steer the search in the DFT code, 2 runs (65 atoms): 105 to 163 s each on 16 vCPUs (AMD EPYC, Intel Xeon).", "search for sites and paths on the learned potential PET-MAD-S v1.6.0, corrected to the DFT points so far, 2 runs (65 atoms): 160 to 425 s each on 8 vCPUs (AMD EPYC).", "PBEsol points that settle a minimum, and its search for lower states, in the DFT code, 2 runs (65 atoms): 306 to 337 s each on 16 vCPUs (Intel Xeon 6975P-C).", "PBEsol points that settle a saddle, and its search for lower states, in the DFT code (65 atoms): 420 s on 16 vCPUs (Intel Xeon 6975P-C).", "PBEsol single point of a clean slab, with the search for lower states, in the DFT code (64 atoms): 176 s on 16 vCPUs (AMD EPYC).", "PBEsol states of a free atom in the DFT code (1 atoms): 11 s on 8 vCPUs (AMD EPYC).", "PBEsol single points for the adatom's vibrations in the DFT code, 2 runs (65 atoms): 195 to 259 s each on 16 vCPUs (AMD EPYC, Intel Xeon).", "r²SCAN+rVV10 single point of a clean slab, with the search for lower states, in the DFT code (64 atoms): 510 s on 16 vCPUs (AMD EPYC).", "r²SCAN+rVV10 states of a free atom in the DFT code (1 atoms): 40 s on 8 vCPUs (AMD EPYC).", "r²SCAN+rVV10 points that settle a minimum, and its search for lower states, in the DFT code, 2 runs (65 atoms): 656 to 1,744 s each on 16 vCPUs (AMD EPYC, Intel Xeon).", "r²SCAN+rVV10 points that settle a saddle, and its search for lower states, in the DFT code (65 atoms): 856 s on 16 vCPUs (AMD EPYC).", "RPBE relaxation of a bulk metal in the DFT code (1 atoms): 8 s on 8 vCPUs (AMD EPYC).", "RPBE relaxation of a clean slab, 2 runs (64 atoms): 39 to 215 s each on 16 vCPUs (AMD EPYC).", "RPBE single point of a clean slab, with the search for lower states, in the DFT code (64 atoms): 204 s on 16 vCPUs (AMD EPYC).", "RPBE states of a free atom in the DFT code (1 atoms): 11 s on 8 vCPUs (AMD EPYC).", "RPBE points that settle a minimum, and its search for lower states, in the DFT code, 2 runs (65 atoms): 313 to 387 s each on 16 vCPUs (AMD EPYC).", "RPBE points that settle a saddle, and its search for lower states, in the DFT code (65 atoms): 421 s on 16 vCPUs (Intel Xeon)."]}